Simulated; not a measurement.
{"formula": "CsBrF4", "space_group": "Immm", "property": "effective masses", "method": {"name": "r²SCAN without spin–orbit coupling or phonons, as the bare bands' conductivity masses, averaged over each edge's carriers at 300 K", "program": "The DFT code and BoltzTraP2 26.3.1"}, "notes": ["A carrier's mass is the harmonic mean over directions.", "The distance to the next band is the least at one k-point, among the states within 0.1 eV of the edge.", "Values are capped at 50 mₑ. A heavier mass is only rough, and the interpolation's noise can make it far too light.", "Coordinates of k are in the reciprocal axes of the conventional cell.", "The remaining notes are on the crystal's structure and ground state.", "The gap of a halide in r²SCAN is typically 25 to 35% too narrow, by our tests."], "caution": "Some of these results are doubtful; see the notes after them.", "structure": {"cell": {"a": 5.538, "b": 6.924, "c": 12.302}, "sites": [["Cs", "4i", 0, 0, 0.2164], ["Br", "2b", 0, 0.5, 0.5], ["Br", "2d", 0.5, 0, 0.5], ["F", "4g", 0, 0.2247, 0], ["F", "4j", 0.5, 0, 0.3436], ["F", "8l", 0, 0.308, 0.3881]], "relaxed_in": "r²SCAN", "starting_structure": "a calculated one from the Materials Project"}, "values": {"electron_mass_mₑ": 6.1, "electron_masses_by_direction_mₑ": {"along c": 4.8, "along a": 6.2, "along b": 8.0}, "electron_density_of_states_mass_mₑ": 7.1, "effective_density_of_conduction_states_at_300_K_per_cm3": 4.7e+20, "conduction_bottom_at": "Γ", "distance_to_the_next_conduction_band_eV": 0.0, "hole_mass_mₑ": 4.3, "hole_masses_by_direction_mₑ": {"along b": 2.6, "along a": 3.2, "along c": "over 50"}, "hole_density_of_states_mass_mₑ": 6.7, "effective_density_of_valence_states_at_300_K_per_cm3": 4.3e+20, "valence_top_at": "zone-boundary point k = (0, 0, 1)", "distance_to_the_next_valence_band_eV": 0.33}, "ground_state": {"method": "r²SCAN", "program": "dft", "energy_above_hull_meV_per_atom": 0, "magnetic_order": "none"}, "notes_on_the_results": {"notes": ["The conduction band comes within 0.02 eV of its bottom at the zone-boundary point k = (0, 0, 1) too.", "Holes, whose edge lies at the zone-boundary point k = (0, 0, 1): 2.57 mₑ along b, 3.25 along a and 2200 along c, with a harmonic mean of 4.31. Their density-of-states mass, with all bands and valleys, is 6.65 mₑ. At the edge's own wavevector, the next band lies 0.52 eV lower. Among the states within 0.1 eV of the edge, that vertical distance falls to about 0.33 eV."], "on_the_method": {"known_error": "We have no test on bands as narrow as its electrons' and holes', whose masses depend strongly on the functional, and whose real carriers often hop as small polarons."}}, "run_times": {"this_property": ["r²SCAN single point with band energies (12 atoms, 48 k-points, bands at 48 k-points): 14 s on 4 vCPUs (AMD EPYC).", "r²SCAN single point with band energies, 4 runs (12 atoms, 48 k-points): from 8 s (bands at 112 k-points) to 15 s (bands at 320 k-points) on 16 vCPUs (AMD EPYC), summing to 46 s.", "BoltzTraP2, band interpolation and Boltzmann transport (12 atoms, 6 bands, 398 irreducible k-points): 4 s on 4 vCPUs (AMD EPYC).", "Together these used 13 vCPU-minutes."]}}